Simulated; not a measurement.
{"what": "One Ar atom of 15 eV hits bare W(110), after adding 14.2 F per nm², along the normal, as an ion from a plasma would", "aimed_at": "a point 0.1 Å from the highest W atom", "series": "Other records change one of the energy, the projectile, the angle, the aim and the surface.", "method": "Born–Oppenheimer dynamics on r²SCAN forces from plane-wave PAW DFT in VASP, at a cutoff of 400 eV, with the PAW files W_sv_GW, F_GW_new and Ar_GW, the Γ point, Gaussian smearing of 0.2 eV and no dipole correction. Our script moved the atoms by velocity Verlet, with a varying time step. The slab was relaxed in r²SCAN, to forces of 0.04 eV/Å, and starts at rest, with no thermal or zero-point motion. The Ar arrives as a neutral atom with 15 eV far from the surface, and stands for an ion that has been neutralised on its way in. The atoms at the slab's back are on weak springs, with friction and a mass of at least 16 daltons, so that they take up the shock as a deep solid would. Atoms over 5.4 Å to the side of the first contact have a weaker friction, which takes up what would have spread sideways, unless the projectile has touched them or they're off their sites. Spin-polarised states are tried as atoms come loose, but only for H and for those with two or more unpaired electrons when free, and not always for fast ones, which can be taken out from 1 Å beyond a bond's length. If a trial's state is lower, and the atom or group that gains the moment is loose, that gets the difference back as motion, having been pulled back by too high a state. Otherwise the difference is lost. Whatever comes clear of the slab is taken out of the cell, and its energy is corrected for the rest of its way by calculating it and the slab apart. The run ends 60 fs after the last atom had 1 eV or was on its way out, or at a limit of time or steps. It goes on for up to 510 fs after the hardest collision while a halogen, or a projectile heavier than He, is driven in and most of the energy is potential, since it may then rebound. If a bond has changed, an atom other than H is over 2 Å from its place, or the slab has gained or lost an atom, it's then relaxed with its back held, which is a sudden quench. In the energy's account and the table of steps, what can't get away counts as it was when taken out.", "surface": "The slab was cut from the bulk crystal, with 5 atomic layers. The lowest 2 are held at the bulk's places. The modified layer is the lowest of 24,953 structures that a search on learned potentials tried, of which r²SCAN+rVV10 in our DFT code relaxed and ranked the best. It needn't be the form that a plasma leaves. For this impact it was repeated sideways, to 2.17 times the area. The cell is W₁₃₀F₂₆, over 184 Å², and 10.6 Å thick. Here only 26 atoms count as its back, and the rest are free. Before the impact, as judged by distance, 26 of the cell's 26 F atoms are already bonded to the host.", "known_errors": "This is one trajectory, and no yield or mean. The first collision changes smoothly with the aim and the energy, but what leaves and what damage stays can change wholly with a shift of a few tenths of an Å, as a real surface's vibrations would bring. The surface is undamaged, where one under a plasma is soon disordered. The electrons stay in their ground state, so an ion's neutralisation energy and any heating of the electrons are left out. Along the part of its path that lies no more than 1 Å outside the slab, Lindhard and Scharff's formula puts the projectile's loss to them at 0.3 eV (2% of its energy), which is only a rough guide for so slow an atom. The usual cells' sizes and frictions were tested with the learned potential NEP89 and a ZBL repulsion, on 780 impacts of Ar at 25 to 75 eV on 13 surfaces, against cells of about 800 to 1,500 atoms, which for the amorphous ones were wider but no deeper. The projectile's fate was the same in 97%, and the energy that it kept differed by a mean 0.4% of the impact's. Where either cell lost an atom off its top, both lost as many in about 70%. The counts of broken bonds differed by 28% of their mean. This sort of impact hasn't been checked against measurements.", "doubts": ["Some of these results are doubtful; see the notes after them."], "depths": "Depths count down from the host's top, which is the highest atom of its own elements in the slab at rest, outside any loose molecule, and are negative above that. Bonds are judged by distance.", "first_atoms_near_the_line_of_flight_in_r²SCAN": [{"atom": "F", "depth_Å": -1.58, "off_the_line_by_Å": 1.27, "bonded_to": "2 W", "its_shortest_bond_Å": 2.06, "Bader_charge_e": -0.68}, {"atom": "F", "depth_Å": -1.58, "off_the_line_by_Å": 1.48, "bonded_to": "2 W", "its_shortest_bond_Å": 2.06, "Bader_charge_e": -0.68}, {"atom": "W", "depth_Å": 0.0, "off_the_line_by_Å": 0.1, "bonded_to": "10 W and 3 F", "its_shortest_bond_Å": 2.06, "Bader_charge_e": 0.69}, {"atom": "W", "depth_Å": 2.35, "off_the_line_by_Å": 1.4, "bonded_to": "14 W", "its_shortest_bond_Å": 2.65, "Bader_charge_e": 0.07}], "outcome_in_r²SCAN": "The Ar is reflected, and keeps 0.78 eV (5.2% of its energy). Knocked clear, but too slow to get away: F. Once relaxed, atoms of the slab that have moved by over 1 Å: 2 F (the deepest began 1.3 Å above the host's top). The furthest move is 1.60 Å. Bonds between its remaining atoms that are broken: 2 W–F. New ones: none.", "the_trajectory_in_r²SCAN": {"fs": 514, "steps": 187, "the_projectile's_greatest_depth_Å": -2.04, "its_closest_approaches_Å": {"F": 1.86, "W": 2.12}, "what_came_clear": [{"what": "F", "through": "the top", "clear_after_fs": 143, "from_depths_Å": [-1.6], "lacks_along_the_normal_to_get_away_eV": 0.31, "kinetic_energy_sideways_eV": 0.29, "cost_of_the_rest_of_its_way_when_taken_out_eV": 0.46}, {"what": "Ar", "through": "the top", "clear_after_fs": 256, "kinetic_energy_far_away_eV": 0.78, "degrees_from_the_normal": 32, "turned_by_degrees": 148, "cost_of_the_rest_of_its_way_when_taken_out_eV": 0.02}], "greatest_kinetic_energy_of_one_of_the_slab's_atoms_eV": {"W": {"in_the_trajectory": 1.45, "from_a_head-on_collision_of_two_free_atoms": 8.8}, "F": {"in_the_trajectory": 3.63, "from_a_head-on_collision_of_two_free_atoms": 13.11}}, "where_the_energy_is_at_the_end_eV": {"the_motion_of_all_that_left": 1.23, "the_motion_of_all_that_stayed": 2.76, "potential_energy": 8.08, "taken_up_by_friction": 3.01, "lost_by_the_total's_error": -0.08}, "some_steps": {"columns": ["fs", "the projectile's depth, Å", "its kinetic energy, eV", "its nearest atom, Å", "the slab's kinetic energy, eV", "the potential energy, eV"], "rows": [[1.3, -4.57, 15.02, "F 3.25", 0.0, -0.02], [8.9, -3.92, 14.84, "F 2.66", 0.0, 0.13], [16.6, -3.28, 13.37, "F 2.15", 0.06, 1.54], [26.3, -2.6, 6.6, "F 1.86", 2.08, 6.3], [52.7, -2.07, 0.36, "F 2.13", 8.2, 6.42], [87.0, -2.57, 0.74, "F 2.78", 3.02, 11.1], [119.7, -3.1, 0.69, "F 2.87", 2.29, 11.62], [155.7, -3.67, 0.67, "F 2.79", 2.2, 11.1], [191.6, -4.23, 0.7, "F 2.72", 2.06, 10.95], [224.3, -4.76, 0.78, "F 2.88", 2.3, 10.43], [256.4, -5.3, 0.79, "F 3.73", 4.24, 8.21], [297.6, null, null, null, 5.65, 6.58], [507.2, null, null, null, 2.76, 8.17]]}}, "the_hardest_collision": {"about": "The step with the greatest force on the projectile, before anything had left. Its potential energy counts from the slab at rest and the projectile far away, and is a single point in each method on r²SCAN's structures. ", "fs": 26.3, "depth_Å": -2.6, "nearest_atom": "F", "distance_Å": 1.86, "r²SCAN_force_eV_per_Å": 13.6, "the_projectile's_kinetic_energy_eV": 6.6, "potential_energy_eV": {"r²SCAN": 6.3, "r²SCAN+rVV10": 6.11, "PBEsol": 5.84, "RPBE": 6.97}, "the_methods'_spread": "1.13 eV, which is 8% of the impact's energy", "potential_energy_in_tests_eV": {"r²SCAN with a cutoff of 600 eV": 6.26}}, "afterwards": {"about": "The slab was relaxed in r²SCAN to forces of 0.04 eV/Å, which can leave a few tenths of an eV of strain. The lasting energy is that of this slab, and of each atom or group that was taken out, relaxed and at rest, over the untouched slab's and the free projectile's. The other methods' are single points on r²SCAN's structures. One k-point couples the damage to its periodic images, so each method's value includes +0.07 eV, by which a shifted 2×2 mesh changes r²SCAN's on the same structures.", "lasting_energy_eV (negative is downhill)": {"r²SCAN+rVV10": 5.41, "PBEsol": 5.44, "RPBE": 4.4}, "methods_on_its_sign": "they agree", "starting_places_with_no_like_atom_within_1_Å": "3 F", "the_furthest_moves_of_over_1_Å": ["F from -0.24 -1.46 1.58 to -0.13 0.10 1.94", "F from -2.69 -2.65 1.26 to -1.79 -1.93 1.38"]}, "starting_structure": {"about": "36 atoms at and beneath the first contact, relaxed in r²SCAN. All places are in Cartesian Å, with x and y from the aim, and z from the host's top. The line of flight crosses x = y = 0 at z = 0.00.", "cell": [[-2.86, 13.48, 0.0], [-11.915, -8.088, 0.0], [0.0, 0.0, 24.6]], "atoms": ["F 0.22 1.25 1.58", "F -0.24 -1.46 1.58", "F -0.72 -4.15 1.58", "F 0.71 3.94 1.58", "F -1.75 2.74 1.26", "F 2.56 -2.65 1.26", "F -2.69 -2.65 1.26", "F -2.20 0.04 1.25", "F 3.05 0.05 1.26", "F 3.51 2.74 1.26", "W -0.09 -0.03 0.00", "W 0.38 2.66 0.00", "W -0.57 -2.73 0.00", "W 5.15 -0.03 0.00", "W 2.13 -1.25 -0.23", "W 2.61 1.44 -0.23", "W -3.11 -1.25 -0.23", "W 1.66 -3.95 -0.23", "W -2.16 4.14 -0.23", "W -2.63 1.44 -0.23", "W 3.08 4.14 -0.23", "W -1.64 -0.64 -2.28", "W -1.16 2.06 -2.28", "W 3.61 -0.64 -2.28", "W -2.11 -3.33 -2.28", "W 4.08 2.06 -2.28", "W 3.13 -3.33 -2.28", "W -0.68 4.76 -2.28", "W 1.19 0.74 -2.35", "W 0.71 -1.95 -2.35", "W 1.67 3.44 -2.35", "W -4.05 0.74 -2.35", "W 0.24 -4.65 -2.35", "W 2.17 -1.29 -4.55", "W -0.23 0.08 -4.57", "W -0.70 -2.62 -4.57"]}, "notes_on_the_results": {"doubts": ["The F that was too slow to get away was taken out all the same, so the slab afterwards lacks it."]}, "run_times": ["r²SCAN relaxation in VASP (156 atoms): 6,929 s on 32 vCPUs (AMD EPYC).", "single points of a free atom or molecule in VASP, in several spin states (r²SCAN), 3 runs (1 atoms): 32 to 80 s each on 16 vCPUs (AMD EPYC, Intel Xeon).", "a leg of a r²SCAN trajectory in VASP, 5 runs (157 atoms): 11,309 to 18,769 s each on 32 vCPUs (AMD EPYC, Intel Xeon).", "single points in VASP (r²SCAN, r²SCAN+rVV10, PBEsol, RPBE), 3 runs (155 to 157 atoms): 2,185 to 3,584 s each on 32 vCPUs (AMD EPYC, Intel Xeon).", "single points of a free atom or molecule in VASP, in several spin states (r²SCAN, r²SCAN+rVV10, PBEsol, RPBE), 2 runs (1 atoms): 54 to 267 s each on 16 vCPUs (AMD EPYC).", "r²SCAN relaxation in VASP, after an impact (155 atoms): 6,751 s on 32 vCPUs (Intel Xeon).", "single point in VASP (r²SCAN), 4 runs (155 to 157 atoms): 2,467 to 5,994 s each on 32 vCPUs (AMD EPYC, Intel Xeon).", "r²SCAN single point in VASP, with Bader's charges by critic2 (156 atoms): 2,187 s on 32 vCPUs (Intel Xeon)."]}